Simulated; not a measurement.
{"formula": "ScZr5Ru4", "space_group": "P4/mmm", "property": "optical response and colour of a metal", "method": {"name": "r²SCAN", "program": "dft", "known_error": "In our tests on 21 metals, its reflectance near 633 nm missed the measured one by 4 percentage points in the median, but by 19 to 28 in copper, TiN and AuAl₂, and in an earlier test by 38 in VN."}, "notes": ["The spectrum is that of independent particles, without local fields or spin–orbit coupling. The free electrons' damping isn't calculated, but taken as 0.1 eV. The transitions between bands are smeared by 0.1 eV, and their lifetimes, which would smooth peaks and dips, are left out.", "A reflectance is a flat surface's at normal incidence, and the colour is that of its mirror reflection in daylight. They and ε are means over polarisations. The film is free-standing and has that mean ε, and the sunlight is AM1.5G. The sphere is far smaller than the wavelength, and a value for a range is a mean over photon energy. The dip is the lowest clear local minimum from 390 to 750 nm, and its place is only rough.", "These are the figures of the magnetic order that is given, and can change much with that order. The plasma energy and colour can be far off if the moments are false.", "The lowest plasmon is taken as the first energy at which ε₁ rises through zero with an ε₂ under 2, or under 5 if that zero is sharp. The strongest peak of energy loss can lie far higher. Over 8 eV ε₁ often grazes zero, so the plasmon can be many eV wide, and another zero could have counted. Its energy hasn't been tested against measurement.", "The remaining notes are on the crystal's structure and ground state.", "r²SCAN can give a metal moments that are too large, or that the real one lacks, and can choose the wrong order."], "caution": "The crystal's structure or ground state is in some doubt; see the notes after the results.", "structure": {"cell": {"a": 3.261, "c": 17.533}, "sites": [["Sc", "1a", 0, 0, 0], ["Zr", "1d", 0.5, 0.5, 0.5], ["Zr", "2h", 0.5, 0.5, 0.1284], ["Zr", "2h", 0.5, 0.5, 0.3138], ["Ru", "2g", 0, 0, 0.2206], ["Ru", "2g", 0, 0, 0.4068]], "relaxed_in": "r²SCAN", "starting_structure": "a calculated one from the Alexandria database"}, "values": {"unscreened_plasma_energy_of_free_electrons_eV": 2.93, "least_unscreened_plasma_energy_over_polarisations_eV": 2.39, "polarisation_of_plasmon_and_onset": "across c", "lowest_plasmon_eV": 12.39, "interband_onset_eV": null, "reflectance_percent": {"450 nm": 48, "550 nm": 53, "633 nm": 54, "650 nm": 54}, "permittivity_at_633_nm": {"ε1": 6.3, "ε2": 25}, "dip_in_reflectance": {"wavelength_nm": 440, "reflectance_percent": 48}, "interband_ε2": {"0.5 eV": 70, "0.75 eV": 47, "1 eV": 35, "1.25 eV": 29, "1.5 eV": 28, "2 eV": 25, "3 eV": 18, "5 eV": 13}, "colour_CIELAB": {"L*": 78, "a*": 0, "b*": 4, "C*": 4}, "sunlight_absorbed_by_an_opaque_piece_percent": 44, "daylight_through_a_10_nm_film_percent": 20, "width_of_hyperbolic_range_eV": 0.0, "absorption_of_a_small_sphere_in_water_um2_per_um3": {"400 to 700 nm": 11, "700 to 1350 nm": 4.5}, "mean_interband_ε2_from_800_to_2500_nm": 39}, "ground_state": {"method": "r²SCAN", "program": "dft", "energy_above_hull_meV_per_atom": 54, "magnetic_order": "ferromagnetic", "kind_of_order_is_decided_in_this_method": false}, "notes_on_the_results": {"notes": ["The free electrons' plasma energy is 2.93 eV (3.2 across c and 2.4 along c). The plasmon is given for light polarised across c, where the crystal conducts best. That polarisation's ε₁ first rises through zero at 0.90 eV, but with an ε₂ of 36 that is too damped to count as a plasmon. The lowest zero that is sharp, or has little loss, is the plasmon at 12.39 eV.", "For light polarised across c, the ε₂ of the transitions between bands is already over 1 at 0.3 eV, the lowest energy that is looked at, so no onset is given. A clear window, in which it stays under 1 just above the plasmon, is looked for only where the plasmon lies under 5 eV.", "The absorption of a small sphere of it in water has no strong, clear peak between 0.5 and 5 eV, but rises to 41 μm² per μm³ by 5 eV. The sphere's plasmon needs ε₁ near −3.5 and a small ε₂.", "From 0.46 eV to 0.90 eV, ε₁ is negative for one polarisation and positive for another, and that is the widest of several such stretches. But to count as hyperbolic it has to be larger in size than ε₂ in both, and no such range is 0.05 eV wide. Within that stretch it comes nearest at 0.64 eV, where ε is −13 + 60i across c and 14 + 58i along c.", "The remaining notes are on the crystal's structure and ground state.", "The magnetic order is undecided, since the lowest states are too close to rank with confidence."]}, "run_times": {"this_property": ["r²SCAN single point with independent-particle optics (10 atoms, 484 k-points, 242-point k-mesh for the optics, 175 bands, k·p interpolation between the k-points, spin-polarised): 2.1 min on 16 vCPUs (Intel Xeon)."]}}